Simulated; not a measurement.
{"property": "core-level binding energies and their shifts (XPS)", "surface": "TiN(111), with a full layer of NH in the places of the next N", "species": "Hhfac (hexafluoroacetylacetone (enol)), adsorbed whole. 1 of its O is bonded to 1 Ti of the surface; 1 of its C is bonded to 1 Ti of the surface. It accepts 2 hydrogen bonds. Within the adsorbate 1 O–H bond opened and 1 O–H bond formed. Within the slab 3 Ti–N bonds opened.", "structure_from": "r²SCAN+rVV10 in our DFT code relaxed it, after a search with a learned potential. It's the lowest structure found in which the adsorbate stays whole, and its reactions, which may lead lower, weren't searched for. In that functional it lies at -1.05 eV from the clean slab and the free adsorbate.", "series": ["Core levels after adsorption of the β-diketones on TiN(111), with a full layer of NH in the places of the next N, changing the end groups", "Core levels after adsorption of Hhfac on NHx-ended nitrides, changing the nitride", "Core levels after adsorption of Hhfac on TiN(111), changing how the surface is ended"], "slab": "The slab was cut from the bulk crystal, with 7 atomic layers, of which 4 are Ti. The lowest 3 are held at the bulk's places. A held layer of O covers its back. Here its cell has 48 Ti, 48 N, 14 H, 14 O, 5 C and 6 F in all, on 0.93 nm², which makes 1.08 of the added species per nm². The full, ordered layer is an idealised ending.", "definition": "A binding energy is the energy that takes one electron out of that atom's core shell, with the other electrons relaxed and the nuclei held, as in the main line of an X-ray photoelectron spectrum (XPS). It counts from the Fermi level. For a shift from a gas, the clean face's work function is added. A shift is this line less the other, so that a positive one is a higher binding energy. Its initial-state part is the change in the depth of the shell's Kohn–Sham level without a hole, and its final-state part is the rest, which is negative where the hole is better screened. Satellites, multiplets and vibrations are left out.", "method": "Plane-wave PAW DFT in VASP 6.6.1, in r²SCAN, RPBE and PBEsol, all on that one structure, with a cutoff of 450 eV, real-space projectors, Gaussian smearing of 0.15 eV, a shifted 3×3 mesh, and the Coulomb kernel cut off across the vacuum. The PAW files are Ti_sv, N_GW, H, O, C and F. Each energy is the difference of two self-consistent total energies, with and without the hole (ΔSCF). The hole is spherical and has no spin, and the rest of the core is frozen. The runs have no spin. The electron goes to the Fermi level. Our own classical correction, for a charge and its mirror image with the calculated dipole, takes out the repulsion of the hole's periodic images. Charges are Bader's, from critic2, and count the hole's own. They're only a rough guide to a shift, since a hole makes its atom's basin swell, and the border between two atoms of one element moves easily. So a species' gain of Bader electrons overstates what the hole draws from the slab, most of all where its atom is bonded to the surface. A bond here is a distance within about 0.4 Å of the sum of two covalent radii.", "scale": "The calculation gives only differences, so each functional is made to match one measured line of each element, which no shift depends on: O 1s at 539.9 eV in H2O gas (as given by Ozaki et al., 2016); C 1s at 290.84 eV in CH4 gas (as given by Wang and Chong, 2025); F 1s at 694.31 eV in HF gas (as given by Beach, 1985); Ti 2p3/2 at 453.8 eV from the Fermi level in titanium (as given by the X-Ray Data Booklet); N 1s at 405.52 eV in NH3 gas (as given by Jana and Herbert, 2023).", "known_errors": "Our lab check was on faces of metals, clean and with atoms or small molecules. r²SCAN missed 19 measured shifts of the substrate's own top atoms by 0.07 eV on average, or 20% of their mean size (RPBE by 0.06 eV and PBEsol by 0.06 eV), and by 0.1 at most, and had the right sign in 15 of the 15 of 0.2 eV or more. It missed 34 binding energies by 0.20 eV on average, or 0.05% (RPBE by 0.26 eV and PBEsol by 0.27 eV), and by 0.7 at most. In a change of those from one species or surface to another it missed by 0.29 eV, or 23% of the changes' mean size. That met our own marks. It had no case like this one, with such a species on this sort of substrate, so these values' errors may be larger. The scale of Ti is set in a metallic crystal, and carries over to other materials less well. On such scales r²SCAN's binding energies of gases were off from measurements by -0.1 to +0.1 eV for Sn, -1.2 to -0.3 eV for Ti, -1.1 to -0.3 eV for Cr, +0.3 to +0.4 eV for Fe and +0.2 to +0.9 eV for Co (at most 0.3%), and no other element was tested. A distance between such a line and another element's has that error too, and shifts between like compounds should be surer. On the molecules by which we chose the PAW files, r²SCAN's shifts differed on average from those of all-electron PySCF, whose whole core relaxes, by 0.03 eV for O (2%; 8 molecules; 0.05 eV in the final-state part alone), 0.05 eV for C (1%; 10 molecules; 0.03 eV in the final-state part alone), 0.03 eV for F (3%; 8 molecules; 0.01 eV in the final-state part alone), 0.09 eV for Ti (3%; 3 molecules; 0.10 eV in the final-state part alone) and 0.04 eV for N (1%; 8 molecules; 0.02 eV in the final-state part alone). In tests on Al, Cu or Ru, a line moved by 0.02 eV on average and 0.07 at most with the holes twice as far apart, at the same coverage (6 holes, in PBEsol); by 0.01 eV on average and 0.02 at most with a finer k-mesh (6 holes, in PBEsol); by 0.04 eV on average and 0.14 at most with a cutoff of 600 eV and exact projectors (6 holes, in r²SCAN). At the top of a tall species the holes' distance moved one by 0.11 eV. No thicker slab of a metal was tested. No shift of a surface species from a free molecule was checked against measurements, and such a one also has the error of the face's vacuum level. The lines are for this coverage, and include the field of the species in the other cells. In three PBEsol tests outside metals, a quarter of the coverage moved a line by 0.14 to 0.37 eV, or 14 to 27% of the species' change to the vacuum level. A line also depends on its structure: bonds 0.02 Å shorter moved one molecule's Hf 4f by 0.22 eV.", "substrate": {"about": "Its own lines are of a hole in a supercell of 128 atoms of the bulk crystal, at the slab's calculated lattice. The scales' crystals have lattices of their own, so even a pure metal's line can differ a little from the one that sets its scale.", "binding_energy_eV": {"Ti 2p3/2": {"r²SCAN": 454.73, "RPBE": 454.75, "PBEsol": 454.76}, "N 1s": {"r²SCAN": 397.22, "RPBE": 397.22, "PBEsol": 397.43}}, "clean_face's_work_function_eV": {"r²SCAN": 2.43, "RPBE": 2.39, "PBEsol": 2.54}, "work_function_with_the_species_in_r²SCAN_eV": 4.61}, "lines": [{"line": "O 1s", "atom": "O1", "which_is": "O in Hhfac, bonded to C, and to Ti of the surface", "atoms_like_it_with_itself": 1, "bond_lengths_ang": {"C": [1.39], "surface Ti": [1.91]}, "hydrogen_bonds": ["accepted from O, 1.76 Å from the H"], "height_over_the_clean_face's_outermost_heavy_atom_ang": 2.5, "binding_energy_eV": {"r²SCAN": 531.62, "RPBE": 531.51, "PBEsol": 531.68}, "shifts": [{"from": "free Hhfac's O bonded to C", "eV": {"RPBE": -4.8, "PBEsol": -4.73}, "initial-state_part_in_r²SCAN_eV": -2.76, "final-state_part_in_r²SCAN_eV": -2.1}], "in_r²SCAN": {"bader_charge_without_and_with_the_hole_e": [-1.12, -0.68], "species'_gain_of_bader_electrons_with_the_hole": 0.48, "correction_for_the_hole's_images_already_included_eV": -0.12}}, {"line": "C 1s", "atom": "C2", "which_is": "C in Hhfac, bonded to O and 2 C, and to Ti of the surface", "atoms_like_it_with_itself": 1, "bond_lengths_ang": {"O": [1.39], "C": [1.45, 1.49], "surface Ti": [2.1]}, "height_over_the_clean_face's_outermost_heavy_atom_ang": 2.8, "binding_energy_eV": {"r²SCAN": 285.67, "RPBE": 285.54, "PBEsol": 285.69}, "shifts": [{"from": "free Hhfac's C bonded to O and 2 C (the one at 294.47 eV in r²SCAN, 1.23, 1.43 and 1.54 Å from its heavy neighbours)", "eV": {"r²SCAN": -6.37, "RPBE": -6.18, "PBEsol": -6.13}, "initial-state_part_in_r²SCAN_eV": -4.11, "final-state_part_in_r²SCAN_eV": -2.26}], "in_r²SCAN": {"bader_charge_without_and_with_the_hole_e": [0.41, -0.6], "species'_gain_of_bader_electrons_with_the_hole": 0.51, "correction_for_the_hole's_images_already_included_eV": -0.15}}, {"line": "F 1s", "atom": "F3", "which_is": "F in Hhfac, bonded to C", "atoms_like_it_with_itself": 6, "bond_lengths_ang": {"C": [1.36]}, "height_over_the_clean_face's_outermost_heavy_atom_ang": 3.2, "binding_energy_eV": {"r²SCAN": 688.21, "RPBE": 688.01, "PBEsol": 688.06}, "shifts": [{"from": "free Hhfac's F bonded to C (the mean of 6 such atoms, at 694.49 eV in r²SCAN, which lie from 694.41 to 694.63)", "eV": {"r²SCAN": -3.84, "RPBE": -3.86, "PBEsol": -3.85}, "initial-state_part_in_r²SCAN_eV": -2.3, "final-state_part_in_r²SCAN_eV": -1.54}], "in_r²SCAN": {"bader_charge_without_and_with_the_hole_e": [-0.67, 0.04], "species'_gain_of_bader_electrons_with_the_hole": 0.4, "range_of_the_like_atoms'_initial-state_shifts_from_this_one_eV": [-0.32, 0.28], "correction_for_the_hole's_images_already_included_eV": -0.23}}, {"line": "O 1s", "atom": "O4", "which_is": "O in Hhfac, bonded to H and C", "atoms_like_it_with_itself": 1, "bond_lengths_ang": {"H": [0.99], "C": [1.36]}, "hydrogen_bonds": ["accepted from N, 2.22 Å from the H", "donated to O, 1.76 Å from the H"], "height_over_the_clean_face's_outermost_heavy_atom_ang": 3.1, "binding_energy_eV": {"r²SCAN": 533.57, "RPBE": 533.44, "PBEsol": 533.48}, "shifts": [{"from": "free Hhfac's O bonded to H and C", "eV": {"r²SCAN": -4.43, "RPBE": -4.39, "PBEsol": -4.38}, "initial-state_part_in_r²SCAN_eV": -2.85, "final-state_part_in_r²SCAN_eV": -1.58}], "in_r²SCAN": {"bader_charge_without_and_with_the_hole_e": [-1.22, -0.76], "species'_gain_of_bader_electrons_with_the_hole": 0.48, "correction_for_the_hole's_images_already_included_eV": -0.15}}, {"line": "C 1s", "atom": "C5", "which_is": "C in Hhfac, bonded to 2 C and O", "atoms_like_it_with_itself": 1, "bond_lengths_ang": {"C": [1.35, 1.49], "O": [1.36]}, "height_over_the_clean_face's_outermost_heavy_atom_ang": 3.3, "binding_energy_eV": {"r²SCAN": 286.27, "RPBE": 286.08, "PBEsol": 286.23}, "shifts": [{"from": "free Hhfac's C bonded to O and 2 C (the one at 294.33 eV in r²SCAN, 1.31, 1.36 and 1.52 Å from its heavy neighbours)", "eV": {"r²SCAN": -5.63, "RPBE": -5.53, "PBEsol": -5.5}, "initial-state_part_in_r²SCAN_eV": -3.37, "final-state_part_in_r²SCAN_eV": -2.26}], "in_r²SCAN": {"bader_charge_without_and_with_the_hole_e": [0.44, -0.59], "species'_gain_of_bader_electrons_with_the_hole": 0.67, "correction_for_the_hole's_images_already_included_eV": -0.07}}, {"line": "C 1s", "atom": "C6", "which_is": "C in Hhfac, bonded to 3 F and C", "atoms_like_it_with_itself": 1, "bond_lengths_ang": {"F": [1.35, 1.36, 1.36], "C": [1.49]}, "height_over_the_clean_face's_outermost_heavy_atom_ang": 3.4, "binding_energy_eV": {"r²SCAN": 292.11, "RPBE": 291.71, "PBEsol": 291.76}, "shifts": [{"from": "free Hhfac's C bonded to 3 F and C (the one at 298.76 eV in r²SCAN, 1.32, 1.34, 1.35 and 1.54 Å from its heavy neighbours)", "eV": {"r²SCAN": -4.21, "RPBE": -4.23, "PBEsol": -4.25}, "initial-state_part_in_r²SCAN_eV": -2.43, "final-state_part_in_r²SCAN_eV": -1.78}], "in_r²SCAN": {"bader_charge_without_and_with_the_hole_e": [1.72, 0.72], "species'_gain_of_bader_electrons_with_the_hole": 0.55, "correction_for_the_hole's_images_already_included_eV": -0.15}}, {"line": "C 1s", "atom": "C7", "which_is": "C in Hhfac, bonded to 3 F and C", "atoms_like_it_with_itself": 1, "bond_lengths_ang": {"F": [1.34, 1.34, 1.37], "C": [1.49]}, "height_over_the_clean_face's_outermost_heavy_atom_ang": 3.6, "binding_energy_eV": {"r²SCAN": 292.49, "RPBE": 292.1, "PBEsol": 292.14}, "shifts": [{"from": "free Hhfac's C bonded to 3 F and C (the one at 299.11 eV in r²SCAN, 1.34, 1.34, 1.34 and 1.52 Å from its heavy neighbours)", "eV": {"r²SCAN": -4.18, "RPBE": -4.2, "PBEsol": -4.21}, "initial-state_part_in_r²SCAN_eV": -2.33, "final-state_part_in_r²SCAN_eV": -1.85}], "in_r²SCAN": {"bader_charge_without_and_with_the_hole_e": [1.79, 0.72], "species'_gain_of_bader_electrons_with_the_hole": 0.64, "correction_for_the_hole's_images_already_included_eV": -0.11}}, {"line": "C 1s", "atom": "C8", "which_is": "C in Hhfac, bonded to H and 2 C", "atoms_like_it_with_itself": 1, "bond_lengths_ang": {"H": [1.08], "C": [1.35, 1.45]}, "height_over_the_clean_face's_outermost_heavy_atom_ang": 3.2, "binding_energy_eV": {"r²SCAN": 284.99, "RPBE": 284.83, "PBEsol": 284.94}, "shifts": [{"from": "free Hhfac's C bonded to H and 2 C", "eV": {"r²SCAN": -4.36, "RPBE": -4.36, "PBEsol": -4.33}, "initial-state_part_in_r²SCAN_eV": -2.36, "final-state_part_in_r²SCAN_eV": -2.0}], "in_r²SCAN": {"bader_charge_without_and_with_the_hole_e": [0.06, -1.25], "species'_gain_of_bader_electrons_with_the_hole": 0.68, "correction_for_the_hole's_images_already_included_eV": -0.07}}, {"line": "Ti 2p3/2", "atom": "Ti9", "which_is": "surface Ti bonded to 3 N, and to O and C of the species", "atoms_like_it_with_itself": 1, "bond_lengths_ang": {"N": [1.94, 1.95, 2.01], "species O": [1.91], "species C": [2.1]}, "height_over_the_clean_face's_outermost_heavy_atom_ang": 0.8, "binding_energy_eV": {"r²SCAN": 455.38, "RPBE": 455.23, "PBEsol": 455.18}, "shifts": [{"from": "the substrate's own line", "eV": {"r²SCAN": 0.65, "RPBE": 0.48, "PBEsol": 0.42}, "initial-state_part_in_r²SCAN_eV": -0.27, "final-state_part_in_r²SCAN_eV": 0.92}], "in_r²SCAN": {"bader_charge_without_and_with_the_hole_e": [2.01, 1.69], "correction_for_the_hole's_images_already_included_eV": -0.01}}], "agreement_of_the_functionals": {"shifts_whose_sign_they_agree_on": 9, "shifts_whose_sign_they_disagree_on": 0, "their_mean_span": "0.10 eV, or 2% of the shifts' mean size"}, "clean_face's_top_atoms'_binding_energies_in_r²SCAN_eV": ["Ti bonded to 6 N, 1.1 Å deep: 454.92", "Ti bonded to 6 N, 3.5 Å deep: 454.71"], "structure": {"about": "In Å, with z along the outward normal. The atoms with lines are numbered, and the rest of the species and the slab's nearest atoms follow.", "cell_ang": [[10.347, 0.0, 0.0], [-5.174, 8.961, 0.0], [0.0, 0.0, 25.0]], "atoms": ["O1 0.00 0.00 0.00", "C2 -0.60 -1.24 0.24", "F3 -2.60 -2.36 0.69", "O4 2.32 -1.11 0.58", "C5 1.60 -2.25 0.73", "C6 -1.95 -1.18 0.85", "C7 2.47 -3.42 1.06", "C8 0.26 -2.34 0.63", "Ti9 -0.43 -0.62 -1.76", "F -1.98 -0.92 2.17", "F -2.72 -0.22 0.26", "F 1.80 -4.58 1.01", "F 3.51 -3.53 0.17", "F 3.04 -3.32 2.27", "H -0.20 -3.30 0.82", "H 1.65 -0.40 0.48", "N 1.40 -0.69 -2.40", "N -1.42 0.93 -2.39", "N -1.39 -2.26 -2.41", "H 2.03 -0.74 -1.59", "H 3.81 -2.23 -1.57", "H -3.92 -0.68 -1.56", "H -1.30 3.86 -1.56", "H -1.72 1.43 -1.55", "H -1.71 -2.81 -1.61", "H 1.23 -3.62 -1.55", "H -3.99 -3.60 -1.56", "H 1.22 2.29 -1.54", "N 3.84 -2.18 -2.58", "N -3.94 -0.68 -2.57", "N -1.33 3.81 -2.57", "H -1.27 -5.19 -1.56", "H 3.83 0.83 -1.56", "H -3.97 2.26 -1.56", "Ti 2.07 0.81 -3.65", "Ti -0.46 2.27 -3.65", "N 1.25 2.31 -2.56", "Ti 2.07 -2.17 -3.67", "Ti -3.04 0.78 -3.65", "Ti -0.46 -3.61 -3.64"]}, "run_times": ["the ground state of a slab in VASP, in PBEsol and then RPBE and then r²SCAN (135 atoms): 3,093 s on 16 vCPUs (AMD EPYC).", "a core hole of a slab in VASP, in PBEsol and then RPBE and then r²SCAN, 9 runs (135 atoms): 2,556 to 5,237 s each on 16 vCPUs (AMD EPYC, Intel Xeon)."]}